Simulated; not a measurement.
{"formula": "RbHgF3", "space_group": "Pm-3m", "property": "band gap under pressure", "method": {"name": "r²SCAN, from cells of slightly less and more volume with the shape and atoms relaxed, at 0 K", "program": "dft", "known_error": "In our tests of r²SCAN on nine mostly stiff crystals without moments, the gap's dE/d ln V was on average 1.0 eV from the measured one and its dE/dP 7 meV per GPa, though a soft crystal's error per GPa can be many times that."}, "notes": ["The slopes leave out spin–orbit coupling, which can change them.", "The remaining notes are on the crystal's structure and ground state.", "A real form can lie above another if it is made at high pressure or temperature. DFT can also misrank two forms, as r²SCAN puts rutile above anatase, and hcp Co above bcc.", "The gap of a halide in r²SCAN is typically 25 to 35% too narrow, by our tests.", "With spin–orbit coupling a gap in r²SCAN is usually too narrow, so it needn't be nearer the real one than the gap without."], "caution": "Some of these results are doubtful; see the notes after them.", "values": {"gap_slope_with_pressure_meV_per_GPa": -9.4, "gap_slope_with_log_volume_eV": 0.57, "least_direct_gap_slope_with_log_volume_eV": -6.86, "hydrostatic_bulk_modulus_GPa": 60.5}, "structure": {"cell": {"a": 4.539}, "sites": [["Rb", "1a", 0, 0, 0], ["Hg", "1b", 0.5, 0.5, 0.5], ["F", "3c", 0, 0.5, 0.5]], "relaxed_in": "r²SCAN", "starting_structure": "a measured one from the Crystallography Open Database"}, "ground_state": {"method": "r²SCAN", "program": "dft", "energy_above_hull_meV_per_atom": 11, "band_gap_eV": 1.13, "band_gap_with_spin_orbit_eV": 1.01, "magnetic_order": "none"}, "notes_on_the_results": {"notes": ["With 2% less and more volume (steps of 0.02 in ln V), and the shape and atoms relaxed, the pressure changes by +1.27 and −1.15 GPa, which is a bulk modulus of 60.5 GPa.", "The r²SCAN gap changes by −12 meV when squeezed and by +11 meV when stretched, so dE/d ln V is 0.57 eV and dE/dP is −9.4 meV per GPa.", "The least direct gap changes by +139 meV when squeezed and by −136 meV when stretched, so its dE/d ln V is −6.86 eV and its dE/dP is 113.3 meV per GPa.", "A slope of under 1 eV in the volume is within the method's error, so even its sign is unsure.", "The remaining notes are on the crystal's structure and ground state.", "The crystal lies 11 meV per atom above another structure of this formula, one built by analogy with a form of KCdF₃, in space group Pnma."]}, "run_times": {"this_property": ["r²SCAN relaxation in a fixed cell, 3 runs (5 atoms, 500 k-points, 1 step): 6 to 10 s each on 4 vCPUs (AMD EPYC), summing to 25 s.", "r²SCAN single point with band energies, 3 runs (5 atoms, 5×5×5 k-mesh, bands at 20 k-points): 4 to 5 s each on 4 vCPUs (AMD EPYC), summing to 14 s.", "Together these used 2.6 vCPU-minutes."]}}